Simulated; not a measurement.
{"formula": "CaSnSe2", "space_group": "P4/mmm", "property": "Mössbauer parameters", "of": {"nucleus": "119Sn"}, "method": {"name": "r²SCAN+rVV10", "program": "dft", "known_error": "These runs use's own PAW data, which differ from the ground state's."}, "notes": ["The parameters are for atoms at rest. Velocities are for the γ ray of 23.87 keV. The splitting has the sign of eQVzz, for the excited level's tabulated quadrupole moment Q of −132 mb (Stone, IAEA, INDC(NDS)-0833, 2021).", "The isomer shift is against CaSnO₃ or SnO₂, from the density at the nucleus by a straight line that is fitted to the measured shifts of 27 sites. How well it ranks similar crystals hasn't been tested.", "Spin–orbit coupling is left out, which can move the gradients at and beside Sn. In our tests it moved some heavy elements' by next to nothing, and Bi's in Bi₂Se₃ by over half.", "The remaining notes are on the crystal's structure and ground state.", "The ground state's two gaps alone don't show whether spin–orbit coupling has inverted the bands."], "caution": "The crystal's structure or ground state is in some doubt; see the notes after the results.", "values": {"sites": {"Sn": {"isomer_shift_mm_per_s": 3.7, "quadrupole_splitting_mm_per_s": -0.05, "Vzz_1e21_V_per_m2": 0.63, "asymmetry": 0, "Vzz_axis": "along c (towards a neighbouring Se)"}}}, "structure": {"cell": {"a": 4.21, "c": 5.959}, "sites": [["Ca", "1a", 0, 0, 0], ["Sn", "1d", 0.5, 0.5, 0.5], ["Se", "1b", 0, 0, 0.5], ["Se", "1c", 0.5, 0.5, 0]], "relaxed_in": "r²SCAN+rVV10", "starting_structure": "a calculated one, made by putting other elements into a structure from the Materials Project or the Crystallography Open Database and relaxing it with the learned potential PET-OMat"}, "ground_state": {"method": "r²SCAN+rVV10", "program": "dft", "energy_above_hull_meV_per_atom": 24, "magnetic_order": "none"}, "notes_on_the_results": {"notes": ["By Löwdin's projections in the DFT code, Sn's valence shell holds 1.87 s and 1.77 p electrons, of which the p orbital along the axis of Vzz holds 0.59 electrons, and the two across it 0.59 each on average. These counts move charge from anions to cations, so they compare only between sites with like neighbours, and to about 0.03 electron. In our tests an imbalance of under 0.2 electron followed the gradient poorly. In a few test crystals an s electron was worth about +3.6 mm/s of shift, and a p electron −0.4.", "The remaining notes are on the crystal's structure and ground state.", "The ground state's bands, in r²SCAN+rVV10, touch or overlap only slightly, and that functional can close a real gap."]}, "run_times": {"this_property": ["r²SCAN+rVV10 single point with electric field gradients (4 atoms, 9,386 k-points): 91 s on 4 vCPUs (Intel Xeon).", "r²SCAN+rVV10 single point with electric field gradients on a coarser k-mesh as a check (4 atoms, 3,600 k-points): 49 s on 4 vCPUs (Intel Xeon).", "r²SCAN+rVV10 single point (4 atoms, 392 k-points): 8 s on 4 vCPUs (AMD EPYC).", "Together these used 9.9 vCPU-minutes."]}}